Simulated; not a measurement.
{"formula": "K2Zn3Cl8", "space_group": "C2/m", "property": "band gap", "method": {"name": "HSE06, without phonons or spin–orbit coupling, but for the values that name the coupling", "program": "dft"}, "notes": ["Coordinates of k are in the reciprocal axes of the conventional cell."], "values": {"band_gap_eV": 5.69, "gap_type": "indirect, but nearly direct", "valence_top_at": "zone-boundary point k = (1, 0, −0.5)", "conduction_bottom_at": "Γ", "least_direct_gap_eV": 5.71, "least_direct_gap_at": "Γ", "band_gap_with_spin_orbit_eV": 5.68}, "structure": {"cell": {"a": 14.797, "b": 8.75, "c": 5.922, "beta": 114.38}, "sites": [["K", "4i", 0.2706, 0, 0.6367], ["Zn", "2a", 0, 0, 0], ["Zn", "4h", 0, 0.313, 0.5], ["Cl", "4i", 0.1257, 0, 0.8884], ["Cl", "4i", 0.3961, 0, 0.2285], ["Cl", "8j", 0.0944, 0.2172, 0.3243]], "relaxed_in": "r²SCAN+rVV10", "starting_structure": "a calculated one from the Alexandria database"}, "ground_state": {"method": "r²SCAN+rVV10", "program": "dft", "energy_above_hull_meV_per_atom": 46, "band_gap_eV": 4.79, "magnetic_order": "none"}, "notes_on_the_results": {"notes": ["The gap with spin–orbit coupling is HSE06's, less the 0.01 eV that the coupling takes from the gap in r²SCAN on this structure."], "on_the_method": {"known_error": "In our tests on ten ionic halides to which it gave 4 to 6 eV, HSE06 was 1.1 to 2.6 eV narrower than the measured band gap."}}, "run_times": {"this_property": ["HSE06 single point with band energies (13 atoms, 30 k-points, bands at 5 k-points): 24 s on 16 vCPUs (Intel Xeon).", "r²SCAN single point (13 atoms, 24 k-points): 12 s on 4 vCPUs (Intel Xeon).", "r²SCAN single point (13 atoms, 135 k-points): 9 s on 16 vCPUs (Intel Xeon).", "r²SCAN single point with band energies (13 atoms, 24 k-points, bands at 79 k-points): 11 s on 16 vCPUs (Intel Xeon).", "r²SCAN single point with band energies (13 atoms, 24 k-points, bands at 35 k-points): 20 s on 4 vCPUs (Intel Xeon).", "r²SCAN+SOC single point with band energies (13 atoms, 24 k-points, with a search for the band edges over many further k-points): 28 s on 16 vCPUs (Intel Xeon).", "Together these used 21 vCPU-minutes.", "Of these, the runs added for a study of the band edges with spin–orbit coupling (methods run: r²SCAN, r²SCAN+SOC) used 15 vCPU-minutes.", "A calculation may also rest on runs that weren't added for it."]}}